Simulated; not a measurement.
{"formula": "CsK2Ho(PO4)2", "space_group": "P-3m1", "property": "point defect", "of": {"defect": "Ba on Cs's site"}, "method": {"name": "HSE06 supercell at one k-point, with the atoms held where r²SCAN left them after a search in PBEsol, and corrected for its size", "program": "VASP 6.6.1, with our DFT code for the band gap and the permittivities, and pydefect 0.10.1 for the correction"}, "notes": ["Charges from +1 to −1 were calculated, in a supercell of 56 atoms whose images lie 9.8 Å apart. There, at one mean-value k-point, away from Γ, VASP relaxed 13 defect structures with PBEsol, and then, with r²SCAN, the best at each charge that the defect held. A relaxation stops, often at its first step in the second functional, once it is predicted to gain under 4 meV more in the first or 8 meV in the second, and that gain is counted. One that runs out of steps may have up to 50 meV left. The size correction (after Kumagai and Oba) uses a static permittivity of 8.0 to 8.7 by axis.", "This Ba has its usual valence at a charge of +1, so at −1 the last electrons may be trapped on the host's atoms beside it. Only the nearest neighbours are listed, so longer bonds may be left out.", "The remaining notes are on the crystal's structure and ground state.", "Ho is calculated as trivalent, with its 4f electrons held in the core, so their moment and levels are left out. Its PAW file is pslibrary's, regenerated with an added f projector that was set by agreement with VASP.", "The gap in r²SCAN is usually too narrow, but the 4f levels that are left out, above all Pr's and Tb's, can really lie inside a wide gap, and make the real one narrower still."], "caution": "Some of these results are doubtful; see the notes after them.", "values": {"host_band_gap_eV": 6.8, "stable_charges": [1, -1], "further_charges_may_be_stable": true, "transition_levels": [{"charges": "+1/-1", "above_valence_band_eV": 5.86, "below_conduction_band_eV": 0.95}]}, "structure": {"cell": {"a": 5.651, "c": 7.955}, "sites": [["Cs", "1a", 0, 0, 0], ["K", "2d", "1/3", "2/3", 0.254], ["Ho", "1b", 0, 0, 0.5], ["P", "2d", "1/3", "2/3", 0.7313], ["O", "2d", "1/3", "2/3", 0.9214], ["O", "6i", 0.1849, 0.8151, 0.6624]], "relaxed_in": "r²SCAN", "starting_structure": "a measured one from the Crystallography Open Database"}, "ground_state": {"method": "r²SCAN", "program": "our DFT code", "energy_above_hull_meV_per_atom": 0, "magnetic_order_without_4f_moments": "none"}, "notes_on_the_results": {"notes": ["VASP then ran HSE06 on three of the defect's structures and on the perfect cell, with the atoms held. Those are the states that were stable in r²SCAN or might become so, and the hybrid hasn't tested any other charge. The valence-band top is the perfect cell's highest level, moved by r²SCAN's step from its k-point to the true top, and the gap of 6.8 eV is HSE06's by our DFT code. The 4f electrons of Ho are held in the core, so any band edge, level or trapping that they would bring is left out.", "As the Fermi level rises through the gap, the defect's charge goes from +1 to −1. (+1/−1) lies 5.86 eV above the valence-band top and 0.95 eV below the conduction-band bottom. It takes more than one electron at once, but there the charge 0 lies 0.02 eV higher, so near that a negative U isn't shown.", "Counting from the valence-band top, the study from r²SCAN's energies, in the same gap, has (+1/0) at 5.26 eV; (0/−1) unsettled at 6.25 eV. That study's energy at a charge of 0 isn't plain r²SCAN's, whose self-interaction tends to spread a carrier. The trapped electron's energy is taken from its orbital, as calculated in the same structure without that carrier.", "At a charge of +1, it has 11 O at 2.91 to 3.37 Å, 6 P at 3.73 to 3.98 Å and 6 K at 3.82 to 3.98 Å, where Cs had 12 O at 3.24 to 3.32 Å, 6 K at 3.84 Å and 6 P at 3.90 Å (of which 1 O is now 3.71 Å away). At a charge of −1, it has 10 O at 2.65 to 3.31 Å, 5 P at 3.47 to 4.00 Å and 4 K at 3.65 to 4.00 Å, where Cs had 12 O at 3.24 to 3.32 Å, 6 K at 3.84 Å and 6 P at 3.90 Å (of which 2 K are now 4.05 to 4.19 Å away, 1 P is now 4.16 Å away and 2 O are now 3.64 to 3.79 Å away), and lies 0.3 Å off the site, and one O atom has moved 1.3 Å off its site.", "With self-interaction taken out, the study in r²SCAN traps an electron 1.54 eV from the conduction-band bottom, at a charge of 0. Methods can differ by half an eV or more on such a carrier, even on one structure.", "HSE06 often makes so wide a gap too narrow, by a few tenths of an eV or, in the widest, by over 2 eV, so levels may lie further from one edge or both than is given, and one just inside the true gap may be missed."], "on_the_method": {"known_error": "Twenty donors' levels were 0.13 eV from measured ones on average, but the eight deeper than 0.1 eV were 0.3 off and the worst 1.2."}}, "run_times": {"this_property": ["Our DFT code, r²SCAN single point (14 atoms, 48 k-points): 7 s on 4 vCPUs (AMD EPYC).", "Our DFT code, HSE06 single point with band energies (14 atoms, 36 k-points, bands at 1 k-point): 33 s on 16 vCPUs (AMD EPYC).", "Our DFT code, r²SCAN single point with band energies (14 atoms, 100 k-points, bands at 4 k-points): 12 s on 4 vCPUs (AMD EPYC).", "Our DFT code, r²SCAN DFPT Γ-point phonons, permittivity and Born charges with their ground state (14 atoms, 48 k-points): 2.5 min on 16 vCPUs (AMD EPYC).", "pydefect, finite-size charge corrections, 25 runs: 2 to 4 s each on 4 vCPUs, summing to 72 s.", "Its runs, timed or not, include those on the perfect crystal, and the semilocal search for the defect's structures."]}}